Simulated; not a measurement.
{"formula": "ZrH2Cl6", "space_group": "C2/c", "property": "relaxed structure and formation energy", "method": {"name": "r²SCAN+rVV10", "program": "dft", "known_error": "On molecular and organic crystals with hydrogen in our tests, none with a Hubbard U, it put 14 formation energies 0.1 eV per atom below their measured enthalpies, and made volumes 5% too small, on average. Its competing phases and elements may have used any of our builds. Put on one zero, their energies agreed within 0.13 meV per atom in nine of ten, but about one magnetic run in fifty ended in another state."}, "notes": ["The hull is built from a list of measured and predicted phases of these elements, in the same method. Most of those were relaxed by a learned potential and then loosely by DFT, which in a few left the potential's cell as it was.", "In our tests the cohesive energies of 22 transition metals missed by 0.4 eV per atom on average, and a compound carries its elements' errors in proportion.", "The formation energy leaves out zero-point energy, which matters with so much hydrogen.", "A label such as Cl1 counts that element's sites, in the structure's order.", "The gap of a halide in r²SCAN+rVV10 is typically 25 to 35% too narrow, by our tests."], "structure": {"cell": {"a": 12.425, "b": 11.044, "c": 6.143, "beta": 97.52}, "sites": [["Zr", "4e", 0, 0.113, 0.25], ["H", "8f", 0.1262, 0.4783, 0.463], ["Cl", "8f", 0.1125, 0.0711, 0.6087], ["Cl", "8f", 0.1227, 0.2471, 0.1234], ["Cl", "8f", 0.1299, 0.4108, 0.6367]], "relaxed_in": "r²SCAN+rVV10", "before_relaxation": {"source": "a calculated one from the Alexandria database", "space_group": "C2/c", "cell": {"a": 14.013, "b": 12.593, "c": 6.232, "beta": 95}, "sites": [["Zr", "4e", 0, 0.1007, 0.25], ["H", "8f", 0.1321, 0.4774, 0.4738], ["Cl", "8f", 0.0997, 0.0622, 0.5952], ["Cl", "8f", 0.1103, 0.2205, 0.124], ["Cl", "8f", 0.1322, 0.4184, 0.6452]]}}, "values": {"formation_energy_eV_per_atom": -1.473, "energy_above_hull_meV_per_atom": 8, "cohesive_energy_eV_per_atom": 3.53, "band_gap_eV": 3.79, "gap_is_direct": false, "least_direct_gap_eV": 3.89, "density_g_per_cm3": 2.43, "volume_Å3_per_atom": 23.21, "magnetic_order": "none", "dimensions_of_bonding": 1, "is_polar": false, "nearest_neighbours_Å": {"H–Cl": 1.3, "Zr–Cl": 2.33}, "neighbours": {"Zr": "6 Cl (2 at 2.33, 2 at 2.49 and 2 at 2.68 Å) [ZrCl₆ octahedron, uneven bonds, angles 80 to 101°]", "H": "1 Cl at 1.30 Å, facing 1 Cl at 2.35 Å (Cl–H···Cl 175°)", "Cl1": "2 Zr at 2.49 and 2.68 Å (100° apart)", "Cl2": "1 Zr at 2.33 Å", "Cl3": "1 H at 1.30 Å"}, "shortest_distances_of_other_pairs_Å": {"Zr–Zr": 3.96}, "lowest_mixture_of_other_formulas": [{"formula": "ZrCl4", "space_group": "P2/c", "share_of_atoms": 0.556, "formation_energy_eV_per_atom": -2.161, "structure_is_from": "the Materials Project"}, {"formula": "HCl", "space_group": "Cmc2_1", "share_of_atoms": 0.444, "formation_energy_eV_per_atom": -0.632, "structure_is_from": "the Materials Project"}], "energy_above_that_mixture_meV_per_atom": 8}, "notes_on_the_results": {"notes": ["DFT reaches this structure both by itself and after a learned potential has taken the relaxation's first steps. No distortion of lower symmetry was looked for, except any that an order of spins or orbitals brings, so the crystal may be unstable against one.", "Through its 6 Cl, Zr shares edges with 2 Zr.", "The strongest bonds, judged by their lengths, form chains and separate HCl groups, and the shortest contact between those is H–Cl at 2.35 Å. That joins two of one kind of part, and not parts of different kinds. Between atoms other than H it is Cl–Cl at 3.51 Å.", "The formation energy is relative to ω-Zr (lower in r²SCAN+rVV10 than its usual form), H₂ molecules and Cl₂ molecules.", "Another structure of this formula, one from Alexandria in space group C2/c too, lies 1 meV per atom above the crystal, which counts as a tie, and has nearly the same volume.", "No moments survive from a start with parallel spins.", "The band gap is indirect, from the zone-boundary point k = (1, 0, 0) to the zone-boundary point k = (0.5, 0.5, −0.5). The least direct gap lies at the zone-boundary point k = (1, 0, 0). Here k is in the reciprocal axes of the conventional cell."]}, "run_times": {"relaxation_and_ground_state": ["The learned potential PET-MAD, first guess at the structure, which DFT may not use (18 atoms): 14 s on 4 vCPUs (Intel Xeon).", "r²SCAN+rVV10 single point, 2 runs (18 atoms, 24 k-points, spin-polarised): 6 to 9 s each on 16 vCPUs (Intel Xeon).", "r²SCAN+rVV10 relaxation, 5 runs (18 atoms): from 8 s (24 k-points, 2 steps) to 19 s (24 k-points, 10 steps) on 16 vCPUs, summing to 56 s.", "r²SCAN+rVV10 single point with band energies, 3 runs (18 atoms, 24 k-points): from 7 s (bands at 78 k-points) to 10 s (bands at 17 k-points) on 16 vCPUs, summing to 27 s.", "Together these used 27 vCPU-minutes."]}}